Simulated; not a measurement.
{"formula": "Ni7Ga3", "space_group": "C2/m", "property": "plasma frequency and Fermi velocity", "method": {"name": "r²SCAN", "program": "The DFT code and BoltzTraP2 26.3.1", "known_error": "In our tests on 28 metals, its plasma frequencies missed the measured ones by 13% in the median and were mostly too high, most of all in the magnets Fe and FeSn, at 1.7 and 2.6 times the measured."}, "notes": ["BoltzTraP2 interpolated the bands from 2017 irreducible k-points. The sums over the Fermi surface are at 300 K, without spin–orbit coupling. The plasma frequency is Drude's, unscreened. All electrons are taken to have one mean free path λ, which isn't calculated. Correlations that make electrons heavier are left out.", "These are the figures of the magnetic order that is given, and can change much with that order."], "caution": "The crystal's structure or ground state is in some doubt; see the notes after the results.", "structure": {"cell": {"a": 12.827, "b": 3.633, "c": 5.005, "beta": 105.5}, "sites": [["Ni", "2a", 0, 0, 0], ["Ni", "4i", 0.2023, 0, 0.615], ["Ni", "4i", 0.3952, 0, 0.1805], ["Ni", "4i", 0.4029, 0, 0.6841], ["Ga", "2c", 0, 0, 0.5], ["Ga", "4i", 0.194, 0, 0.1246]], "relaxed_in": "r²SCAN", "starting_structure": "a calculated one, made by putting other elements into a structure from the Materials Project or the Crystallography Open Database and relaxing it with the learned potential PET-OMat"}, "values": {"plasma_frequency_eV": 2.66, "rms_fermi_velocity_1e5_m_per_s": 2.59, "resistivity_times_mean_free_path_1e-16_ohm_m2": 20.4, "lowest_plasma_frequency_eV": 2.18, "highest_plasma_frequency_eV": 3.08, "resistivity_times_mean_free_path_along_best_axis_1e-16_ohm_m2": 17.4, "resistivity_times_mean_free_path_along_worst_axis_1e-16_ohm_m2": 26.0}, "ground_state": {"method": "r²SCAN", "program": "dft", "energy_above_hull_meV_per_atom": 12, "magnetic_order": "antiferromagnetic", "kind_of_order_is_decided_in_this_method": false}, "notes_on_the_results": {"notes": ["The plasma frequency is 3.08 eV at 17° from [101], 2.65 along b and 2.18 at 24° from c, with a root mean square of 2.66. On their own k-mesh, these sums have 0.46 states per eV and atom at the Fermi level.", "The resistivity times λ is 17.4 × 10⁻¹⁶ Ω m² at 19° from [101], 19.6 along b and 26.0 at 26° from c, with a harmonic mean of 20.4.", "The remaining notes are on the crystal's structure and ground state.", "Learned potentials relaxed some other structures of this formula and put them higher, and DFT didn't calculate them, so one may still be lower.", "The magnetic order is undecided, since the lowest states are too close to rank with confidence. Only some starts reach its moments, and DFT often gives such a metal moments that the real one lacks, so this one's may not be real."]}, "run_times": {"this_property": ["r²SCAN single point with band energies, 19 runs (20 atoms, 480 k-points, spin-polarised): from 55 s (bands at 111 k-points) to 2.6 min (bands at 241 k-points) on 16 vCPUs, summing to 27 min.", "BoltzTraP2, band interpolation and Boltzmann transport, 4 runs (20 atoms): from 5 s (24 bands, 111 irreducible k-points) to 26 s (26 bands, 2,017 irreducible k-points) on 4 vCPUs (AMD EPYC), summing to 49 s.", "Together these used 7.4 vCPU-hours."]}}